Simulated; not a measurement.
{"formula": "K2SiS3", "space_group": "C2/m", "property": "orbital make-up of the electronic states", "method": {"name": "r²SCAN+rVV10, with Löwdin's projections of the states", "program": "our DFT code", "known_error": "In our tests on 61 crystals, our DFT code and VASP agreed within 0.05 eV on a centre and 1 point on a share nine times in ten, but another choice of orbitals often changes a share by 10 to 60% of itself, and typically moves a centre by 0.1 eV, or by 0.3 for an early metal's d and 0.7 for a metal's p."}, "notes": ["Our DFT code projects the states on free atoms' orbitals, made orthogonal by Löwdin's method, and our own script averages over energy, so counts and shares are approximate.", "A shell's centre is the mean energy of the middle 80% of its filled states, over all its element's atoms, and its marks are the means around their 10% and 90% points. Its count includes its share of the bonds, so a formally empty shell has one too.", "Energies are from the valence-band top, and states are counted down to −17 eV. A shell may have gaps between its marks, so its centre is a mean and needn't be a level. Weight in a distant band can pull a mark far out, and the centre too.", "The shares of the highest filled and the lowest empty state are means over any states that are degenerate with them. Those within 0.3 eV can differ, since a flatter band nearby can outweigh that state.", "The remaining notes are on the crystal's structure and ground state.", "The gap in r²SCAN+rVV10 is typically 20 to 30% too narrow, by our tests."], "caution": "Some of these results are doubtful; see the notes after them.", "values": {"filled_shells": {"K 3p": {"electrons_per_atom": 6.0, "centre_eV": -12.76, "lower_mark_eV": -13.0, "upper_mark_eV": -12.4}, "Si 3p": {"electrons_per_atom": 2.2, "centre_eV": null, "lower_mark_eV": null, "upper_mark_eV": -2.4}, "S 3p": {"electrons_per_atom": 4.9, "centre_eV": -1.71, "lower_mark_eV": -4.8, "upper_mark_eV": -0.3}}, "shares_within_0.3_eV_of_the_valence_band_top_percent": {"S 3p": 98, "the rest": 2}, "shares_within_0.3_eV_of_the_conduction_band_bottom_percent": {"S 3p": 25, "Si 3p": 17, "the rest": 57}, "shares_of_the_highest_filled_state_percent": {"S 3p": 99, "the rest": 1}, "shares_of_the_lowest_empty_state_percent": {"S 3p": 22, "Si 3p": 18, "the rest": 60}}, "structure": {"cell": {"a": 12.833, "b": 6.613, "c": 9.18, "beta": 125.23}, "sites": [["K", "4i", 0.0824, 0, 0.3657], ["K", "4i", 0.3101, 0, 0.1884], ["Si", "4i", 0.3807, 0, 0.8168], ["S", "4g", 0, 0.2551, 0], ["S", "4i", 0.2039, 0, 0.7763], ["S", "4i", 0.3845, 0, 0.5942]], "relaxed_in": "r²SCAN+rVV10", "starting_structure": "a calculated one, made by putting other elements into a structure from the Materials Project or the Crystallography Open Database and relaxing it with the learned potential PET-OMat"}, "ground_state": {"method": "r²SCAN+rVV10", "program": "our DFT code", "energy_above_hull_meV_per_atom": 0, "magnetic_order": "none"}, "notes_on_the_results": {"notes": ["Part of Si 3p lies far down, among the s bands, which pull its lower mark down to −12.6 eV, and can pull its centre too, which comes out at −6.34 eV, so neither is given as a value.", "The highest energy at which K 3p holds most of the states is −12.59 eV, and the next band begins 0.15 eV above that.", "The rest of the states lies in shells that aren't named, such as most elements' outer s, or in no orbital, as between the atoms. At the conduction-band bottom it is so large that the named shells are a poor description. Most metals' empty p shells aren't projected on, so their neighbours' counts and shares take in part of that weight."]}, "run_times": {"this_property": ["Our DFT code, r²SCAN+rVV10 single point with density of states (12 atoms, 5×5×5 k-mesh, 10×10×10 k-mesh for the density of states): 46 s on 16 vCPUs (Intel Xeon)."]}}